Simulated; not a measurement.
{"formula": "Sc2MgZrC", "space_group": "P4/mmm", "property": "optical response and colour of a metal", "method": {"name": "r²SCAN", "program": "dft", "known_error": "In our tests on 21 metals, its reflectance near 633 nm missed the measured one by 4 percentage points in the median, but by 19 to 28 in copper, TiN and AuAl₂, and in an earlier test by 38 in VN."}, "notes": ["The spectrum is that of independent particles, without local fields or spin–orbit coupling. The free electrons' damping isn't calculated, but taken as 0.1 eV. The transitions between bands are smeared by 0.1 eV, and their lifetimes, which would smooth peaks and dips, are left out.", "A reflectance is a flat surface's at normal incidence, and the colour is that of its mirror reflection in daylight. They and ε are means over polarisations. The film is free-standing and has that mean ε, and the sunlight is AM1.5G. The sphere is far smaller than the wavelength, and a value for a range is a mean over photon energy. The dip is the lowest clear local minimum from 390 to 750 nm, and its place is only rough.", "The lowest plasmon is taken as the first energy at which ε₁ rises through zero with an ε₂ under 2, or under 5 if that zero is sharp. The strongest peak of energy loss can lie far higher. Over 8 eV ε₁ often grazes zero, so the plasmon can be many eV wide, and another zero could have counted. Its energy hasn't been tested against measurement."], "structure": {"cell": {"a": 4.583, "c": 4.633}, "sites": [["Sc", "2e", 0, 0.5, 0.5], ["Mg", "1a", 0, 0, 0], ["Zr", "1c", 0.5, 0.5, 0], ["C", "1d", 0.5, 0.5, 0.5]], "relaxed_in": "r²SCAN", "starting_structure": "a calculated one from the Alexandria database"}, "values": {"unscreened_plasma_energy_of_free_electrons_eV": 2.14, "least_unscreened_plasma_energy_over_polarisations_eV": 2.05, "polarisation_of_plasmon_and_onset": "along c", "lowest_plasmon_eV": 8.05, "interband_onset_eV": null, "reflectance_percent": {"450 nm": 46, "550 nm": 52, "633 nm": 45, "650 nm": 45}, "permittivity_at_633_nm": {"ε1": 7.8, "ε2": 16}, "dip_in_reflectance": {"wavelength_nm": 410, "reflectance_percent": 43}, "interband_ε2": {"0.5 eV": 28, "0.75 eV": 22, "1 eV": 19, "1.25 eV": 18, "1.5 eV": 17, "2 eV": 16, "3 eV": 12, "5 eV": 6.9}, "colour_CIELAB": {"L*": 76, "a*": -6, "b*": 4, "C*": 7}, "sunlight_absorbed_by_an_opaque_piece_percent": 52, "daylight_through_a_10_nm_film_percent": 25, "width_of_hyperbolic_range_eV": 0.0, "absorption_of_a_small_sphere_in_water_um2_per_um3": {"400 to 700 nm": 16, "700 to 1350 nm": 5.7}, "mean_interband_ε2_from_800_to_2500_nm": 20}, "ground_state": {"method": "r²SCAN", "program": "dft", "energy_above_hull_meV_per_atom": 43, "magnetic_order": "none"}, "notes_on_the_results": {"notes": ["The free electrons' plasma energy is 2.14 eV (2.0 across c and 2.3 along c). The plasmon is given for light polarised along c, where the crystal conducts best. That polarisation's ε₁ first rises through zero at 0.39 eV, but with an ε₂ of 30 that is too damped to count as a plasmon. The lowest zero that is sharp, or has little loss, is the plasmon at 8.05 eV.", "Up to 8 eV, the mean ε₂ of the transitions between bands has local peaks of 21 at 2.2 eV, 8.6 at 4.8 eV and 9.2 at 5.7 eV. For light polarised along c, the ε₂ of the transitions between bands is already over 1 at 0.3 eV, the lowest energy that is looked at, so no onset is given. A clear window, in which it stays under 1 just above the plasmon, is looked for only where the plasmon lies under 5 eV.", "At 633 nm, depending on the polarisation, it reflects 44% across c and 48% along c, a contrast of 5 points by the unrounded values.", "Between 0.5 and 5 eV, a small sphere of it in water absorbs with its most prominent peak at 3.65 eV, where its cross-section for each volume is 68 μm² per μm³ and ε is −2.3 + 5.1i for the polarisation that absorbs most. The sphere's plasmon needs ε₁ near −3.5 and a small ε₂.", "From 2.38 eV to 2.93 eV, ε₁ is negative for one polarisation and positive for another, and that is the widest of several such stretches. But to count as hyperbolic it has to be larger in size than ε₂ in both, and no such range is 0.05 eV wide. Within that stretch it comes nearest at 2.80 eV, where ε is −1.5 + 11i across c and 6.8 + 15i along c."]}, "run_times": {"this_property": ["r²SCAN single point with independent-particle optics (5 atoms, 588 k-points, 294-point k-mesh for the optics, 70 bands, k·p interpolation between the k-points): 33 s on 4 vCPUs (AMD EPYC)."]}}